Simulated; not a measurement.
{"formula": "YGaO3", "space_group": "Pnma", "property": "barrier to an ion's migration", "of": {"ion": "Y", "charge": 3, "mechanism": "vacancy", "path": "the easiest"}, "method": {"name": "r²SCAN in a supercell, on paths from nudged elastic bands in the learned potential PET-MAD", "program": "The DFT code, with UPET 0.3.1 and ASE 3.30 for the paths"}, "notes": ["The barrier is the least energy, above the lowest form of one isolated vacancy, at which the hops that were found join into an endless path. The energy to make the vacancy, its binding to other defects, and zero-point motion are left out.", "The supercell has 80 atoms and repeats every 10.5 Å, with the crystal's lattice held. The vacancy is made by removing Y³⁺, against a uniform background charge, so no polaron goes with it. A real vacancy may take a lower charge than that.", "The potential's own figures and the size corrections come from structures that the learned potential PET-MAD relaxed and DFT didn't. The potential was trained on r²SCAN, and has no notion of charge.", "Each energy has its own size correction, for the strain between the defect and its periodic copies, which the potential finds in a cell of 320 atoms. By a sum over point charges, the charge's interaction with its copies makes the barrier too high by about 1.9 eV divided by the static permittivity, which wasn't calculated.", "The search follows a limited number of forms and hops, and can miss a lower path.", "Fixed settings of the search for hops, unless a run says otherwise: BFGS relaxes the defect's forms to 0.015 eV/Å or for 150 steps, whichever comes first. Each hop is first relaxed halfway along, in up to 5 of the roomiest ways past the atoms in between. Only hops that may bear on a barrier, and a few more, get a band, by one of those ways. Another way gets one only if its middle lies below that band's top, so a lower way can be missed. A band starts with 5 to 9 images between its ends, and has springs of 1 eV/Å² and the improved tangent. FIRE moves it to 0.3 eV/Å or for 25 steps, and then, with its top image climbing and looser limits for the others, to 0.04 eV/Å or for 80 steps. A band that passes a resting place is split there. A top image that hasn't settled is then moved on its own, by BFGS. A hop is given up if its ends relax to other places, if over 0.12 eV/Å is left on its top image, or if an atom jumps over 2.2 Å between images. In a larger cell BFGS relaxes each form and saddle to 0.01 eV/Å or for 110 steps, with a saddle kept from moving along its band. Any band still running 120 minutes into the search is stopped, and so is any relaxation at 180 minutes.", "Fixed settings of DFT's correction of a hop: it takes up to 10 quasi-Newton steps, which start from the potential's force constants and move no atom over 0.2 Å. They end once the next is predicted to change the energy by under 0.02 eV, or 0.06 after the last that is allowed, and that change is added. A saddle whose first forces reach 0.15 eV/Å (rms) is also tested by a step off it, if any step is left.", "The remaining notes are on the crystal's structure and ground state.", "The gap in r²SCAN is typically 20 to 30% too narrow, by our tests."], "caution": "Some of these results are doubtful; see the notes after them.", "values": {"barrier_eV": 3.41, "path_crosses_the_crystal": "along a", "hops_calculated_in_DFT": [{"between": "two Y sites", "length_Å": 3.95, "direction": "along ⟨101⟩", "saddle_above_the_lowest_form_eV": 3.41}, {"between": "two Y sites", "length_Å": 3.85, "saddle_above_the_lowest_form_eV": 3.56}], "neighbours_of_the_moving_ion": {"at_the_limiting_saddle": "4 O at 2.09 to 2.23 Å, 2 more O at 2.83 Å and 4 Ga at 2.90 Å", "nearest_other_atom_there": "O at 3.36 Å", "nearest_O_there_had_they_not_moved": "1.55 to 2.31 Å", "nearest_O_when_it_is_on_its_lattice_site": "6 at 2.24 to 2.48 Å"}, "size_correction_in_the_barrier_eV": -0.03, "by_the_learned_potential_alone": {"barrier_eV": 3.28, "energies_along_the_limiting_hop_without_size_correction_eV": [0.0, 0.35, 1.9, 3.31, 2.27, 1.32, 0.73, 0.29, 0.0], "limiting_hop_bows_by_Å": 0.4}}, "structure": {"cell": {"a": 5.536, "b": 7.545, "c": 5.256}, "sites": [["Y", "4c", 0.0671, 0.25, 0.4821], ["Ga", "4a", 0, 0, 0], ["O", "4c", 0.4651, 0.25, 0.6057], ["O", "8d", 0.197, 0.5543, 0.6952]], "relaxed_in": "r²SCAN", "starting_structure": "a calculated one from the Materials Cloud three-dimensional crystals database, as copied in the data set Massive Atomic Diversity"}, "ground_state": {"method": "r²SCAN", "program": "dft", "energy_above_hull_meV_per_atom": 31, "magnetic_order": "none"}, "notes_on_the_results": {"notes": ["On the potential's vacancy and saddle, r²SCAN found forces of 0.17 eV/Å (rms). Relaxing them in r²SCAN moved atoms by up to 0.09 Å. That took 2 steps for the vacancy and 1 step for the saddle.", "Of 6 candidate hops, the potential has a finished band for 3. With no correction for the cell's size, it has the limiting hop's top at 3.31 eV. The lowest hop that this calculation left to the potential is one of 3.69 Å along ⟨101⟩, with its top at 3.98 eV.", "Joining hops into one network in all three directions takes 3.56 eV, by a calculation that rests partly on structures which only the potential relaxed.", "The potential's own barrier is rough, as any over 3 eV is, since a potential learns few cells that are so squeezed.", "In the supercell the potential has 3.31 eV for the saddle that limits its own easiest path, and on the same structures, with no atom moved, a second potential, PET-OMat, has 3.31 eV."]}, "run_times": {"this_property": ["The learned potential PET-MAD, relaxations and nudged elastic bands for a vacancy's hops, then single points of the smaller cell in PET-OMat (79 atoms, at least 3 paths, minima and saddles relaxed again with 319 atoms): 3.6 min on 16 vCPUs (Intel Xeon).", "The learned potential PET-MAD, finite-difference Hessian to precondition DFT's steps, 3 runs (79 atoms): 66 to 99 s each on 4 vCPUs (AMD EPYC), summing to 4.4 min.", "r²SCAN single point, 7 runs (79 atoms, 1 k-point, charged cell): 20 to 48 s each on 4 vCPUs, summing to 3.7 min.", "Together these used 90 vCPU-minutes."]}}